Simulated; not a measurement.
{"formula": "WMo3Se8", "space_group": "P-6m2", "property": "band gap under pressure", "method": {"name": "r²SCAN+rVV10, from cells of slightly less and more volume with the shape and atoms relaxed, at 0 K", "program": "dft", "known_error": "In our tests of r²SCAN on nine mostly stiff crystals without moments, the gap's dE/d ln V was on average 1.0 eV from the measured one and its dE/dP 7 meV per GPa, though a soft crystal's error per GPa can be many times that."}, "notes": ["Its molecules, chains or layers are only weakly bound to one another, so the modulus, and any slope per GPa, is rough.", "The slopes leave out spin–orbit coupling, which can change them."], "caution": "The crystal's structure or ground state is in some doubt; see the notes after the results.", "structure": {"cell": {"a": 3.304, "c": 26.215}, "sites": [["W", "1a", 0, 0, 0], ["Mo", "1b", 0, 0, 0.5], ["Mo", "2h", "1/3", "2/3", 0.2502], ["Se", "2g", 0, 0, 0.187], ["Se", "2g", 0, 0, 0.3135], ["Se", "2h", "1/3", "2/3", 0.0635], ["Se", "2h", "1/3", "2/3", 0.4368]], "relaxed_in": "r²SCAN+rVV10", "starting_structure": "an ordered model of a disordered alloy, made by putting other elements into a structure from the Materials Project or the Crystallography Open Database and relaxing it with the learned potential PET-OMat"}, "values": {"gap_slope_with_pressure_meV_per_GPa": -84.8, "gap_slope_with_log_volume_eV": 3.29, "least_direct_gap_slope_with_log_volume_eV": -1.31, "hydrostatic_bulk_modulus_GPa": 38.8}, "ground_state": {"method": "r²SCAN+rVV10", "program": "dft", "energy_above_hull_meV_per_atom": 0, "band_gap_eV": 0.98, "band_gap_with_spin_orbit_eV": 0.94, "magnetic_order": "none"}, "notes_on_the_results": {"notes": ["With 2% less and more volume (steps of 0.02 in ln V), and the shape and atoms relaxed, the pressure changes by +0.87 and −0.68 GPa, which is a bulk modulus of 38.8 GPa. Each 1% of volume changes a by 0.13% and c by 0.74%.", "The r²SCAN+rVV10 gap changes by −68 meV when squeezed and by +63 meV when stretched, so dE/d ln V is 3.29 eV and dE/dP is −84.8 meV per GPa.", "The least direct gap changes by +25 meV when squeezed and by −27 meV when stretched, so its dE/d ln V is −1.31 eV and its dE/dP is 33.8 meV per GPa.", "The remaining notes are on the crystal's structure and ground state.", "At its size, the gap in r²SCAN+rVV10 is typically 20 to 40% too narrow, by our tests, and can be under half the real one."]}, "run_times": {"this_property": ["r²SCAN+rVV10 relaxation in a fixed cell, 7 runs (12 atoms, 242 k-points): from 13 s (1 step) to 27 s (4 steps) on 16 vCPUs (AMD EPYC), summing to 2.4 min.", "r²SCAN+rVV10 single point with band energies, 2 runs (12 atoms, 200 k-points, bands at 33 k-points): 10 to 12 s each on 16 vCPUs (AMD EPYC).", "r²SCAN+rVV10 single point with band energies (12 atoms, 49 k-points, bands at 33 k-points): 26 s on 4 vCPUs (AMD EPYC).", "Together these used 45 vCPU-minutes."]}}